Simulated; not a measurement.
{"formula": "Ca2IrPtAl4", "space_group": "Amm2", "property": "Mössbauer parameters", "of": {"nucleus": "193Ir"}, "method": {"name": "r²SCAN", "program": "dft", "known_error": "These runs use's own PAW data, which differ from the ground state's."}, "notes": ["Spin–orbit coupling is left out, which can move the gradients at and beside Ir and Pt. In our tests it moved some heavy elements' by next to nothing, and Bi's in Bi₂Se₃ by over half."], "values": {"sites": {"Ir": {"isomer_shift_mm_per_s": 1.23, "quadrupole_splitting_mm_per_s": 2.89, "Vzz_1e21_V_per_m2": 18.6, "asymmetry": 0.17, "Vzz_axis": "along c"}}}, "structure": {"cell": {"a": 7.239, "b": 4.18, "c": 10.608}, "sites": [["Ca", "2a", 0, 0, 0], ["Ca", "2b", 0.5, 0, 0.1126], ["Ir", "2a", 0, 0, 0.2727], ["Pt", "2b", 0.5, 0, 0.8385], ["Al", "4c", 0.1884, 0, 0.7256], ["Al", "4c", 0.3055, 0, 0.3855]], "relaxed_in": "r²SCAN", "starting_structure": "a calculated one from the Open Quantum Materials Database"}, "ground_state": {"method": "r²SCAN", "program": "dft", "energy_above_hull_meV_per_atom": 19, "magnetic_order": "none"}, "notes_on_the_results": {"notes": ["The parameters are for atoms at rest. Velocities are for the γ ray of 73 keV. The splitting has the sign of eQVzz, for the ground level's tabulated quadrupole moment Q of +751 mb (Stone, IAEA, INDC(NDS)-0833, 2021).", "By Löwdin's projections in the DFT code, Ir's d orbitals hold 8.27 electrons, and dxy + dx²−y² − (dxz + dyz)/2 − dz² is −0.09, with z along the axis of Vzz. These counts move charge from anions to cations, so they compare only between sites with like neighbours, and to about 0.03 electron. A positive imbalance makes Vzz more positive, but uneven p orbitals, which aren't counted, often outweigh it.", "The isomer shift is against Ir metal, from the density at the nucleus by a straight line that is fitted to the measured shifts of 7 sites. So few sites make the known error itself unsure, and five of them are complex ions, which we calculated in salts of our own choice."]}, "run_times": {"this_property": ["r²SCAN single point with electric field gradients (8 atoms, 2,520 k-points): 4.2 min on 4 vCPUs (Intel Xeon).", "r²SCAN single point with electric field gradients on a coarser k-mesh as a check (8 atoms, 1,344 k-points): 84 s on 4 vCPUs (Intel Xeon).", "r²SCAN single point (8 atoms, 540 k-points): 28 s on 4 vCPUs (AMD EPYC).", "Together these used 24 vCPU-minutes."]}}